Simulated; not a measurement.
{"material": "amorphous SiO₂/largely crystalline HfO₂ with an oxide layer of 50% Ag and 50% Ba", "family": "dipole layers between amorphous silica and largely crystalline hafnia", "design": {"dopant": "Ag", "codopant": "Ba", "share": 50}, "added_cations_1e14_per_cm2": {"Ag": 3.63, "Ba": 3.63}, "method": "Learned potentials made this structure. NEP89 quenched the two films, and PET-MAD relaxed them, and then, with every mass set to 25 u, melted the middle of the stack at 5000 K, held it at 3200 K for 4.5 ps, cooled it to 1400 K in 9 ps and then to 100 K, and relaxed it. r²SCAN at 500 eV (PAW, Γ point, dipole correction) then relaxed it for up to 12 steps, towards 0.12 eV/Å. Atoms tagged 0 stayed where the potentials put them, and those tagged 2 moved as one body. The undoped stacks' and crystalline oxides' values were calculated beforehand in the DFT code, with the same PAW files. A threshold shift is the vacuum step of a blank, which is the same stack with a layer of HfO₂, less this stack's.", "check_against_measurements": "This method missed its check: for six elements, differences between mean shifts were 0.32 V off, where 0.25 was allowed and predicting no change gives 0.44. That supports a large change's direction, and not its size. The other quantities are unchecked. No measured shift was compared for Ag. No measured shift was compared for Ba.", "limits": "There is no silicon channel, gate metal or fixed charge, and the layer was put at the interface by hand. The potentials have no explicit long-range electrostatics. PET-MAD's energies favour large dipoles more than r²SCAN's do, so it probably exaggerates differences between layers. The slab's free faces can set its gap. The melt's height is fixed by an assumed volume for each oxide, which the added thickness mostly repeats.", "note": "This is one small glass. Its step scatters from glass to glass by 0.6 to 1.2 V, depending on the layer, so only the mean of many is a prediction. A state's shares are as the DFT code divides it among the atoms, and another division would give other shares.", "zero_of_the_shifts": "The blank only adds HfO₂ to HfO₂, which should shift nothing, yet its vacuum step lies 0.26 ± 0.05 V from that of the stack with no layer, for an unknown cause. So the zero of these shifts is unsure by about that much, and those from the blank were mostly more negative than the measured ones.", "threshold_shift_of_all_cells_V": {"mean": -1.157, "standard_error": 0.089, "cells": 121, "mean_from_the_stack_with_no_layer": -0.899}, "r2SCAN": {"vacuum_step_hafnia_less_silica_eV": 0.64, "slab_gap_eV": 2.338, "highest_filled_state_shares": {"O": 0.47, "Si": 0.0, "Hf": 0.02, "Ag": 0.5, "Ba": 0.01}, "lowest_empty_state_shares": {"O": 0.44, "Si": 0.03, "Hf": 0.06, "Ag": 0.43, "Ba": 0.04}, "threshold_shift_V": -2.029, "largest_force_left_eV_per_angstrom": 0.096, "dopants": {"Ag": {"effective_coordination_number": 2.68, "oxygen_bond_angstrom": 2.21, "share_of_its_oxygens_on_Si": 0.38, "share_of_its_oxygens_on_Hf": 0.62}, "Ba": {"effective_coordination_number": 5.38, "oxygen_bond_angstrom": 2.709, "share_of_its_oxygens_on_Si": 0.56, "share_of_its_oxygens_on_Hf": 0.44}}, "Si_O_Si_bridges": 45, "oxygens_on_one_Si": 6, "O_O_bonds": 0}, "structure_from_the_learned_potentials": {"cell_angstrom": [10.5, 10.5, 29.0], "elements": "O O O Si O O Si Si O O O O O O Si O O Si Si O O O Si O O Si Si Si Si O O O Si Si O O O O O O O O O Si O Si O O O O O O Si Si Si O Si O Si O Si O O Si O Si Si O O O O O O O Hf O O O Hf O O O Hf O O O O Hf Hf Hf O Hf Hf Hf O Hf Hf O Hf O Hf Hf O O O Hf Hf O O O O O Hf O O O Hf O O O Hf Hf O Hf O Hf Hf O O O O O O O O O Hf O O O O O O O Ag O O Ba Ba O O Ag Ba Ag O Ag O Ba", "tags": "00101011101100111000011000001111010101111000110011001100011111110000110021212221121112122211212111211121221221111212221222212111111222112222121211111111111111", "positions_angstrom": [[1.993, 1.491, 8.791], [4.124, 2.274, 7.394], [10.29, 8.389, 13.334], [9.264, 4.665, 5.87], [8.206, 0.932, 10.575], [5.684, 2.677, 5.363], [6.154, 9.783, 8.638], [4.351, 3.065, 11.217], [5.837, 2.317, 11.158], [8.797, 4.752, 7.425], [4.135, 6.796, 18.198], [0.504, 5.683, 9.483], [2.145, 7.383, 7.855], [10.11, 0.345, 8.547], [6.446, 4.939, 10.982], [5.822, 8.957, 14.429], [3.613, 3.208, 9.738], [0.971, 0.713, 7.784], [4.201, 2.12, 5.789], [4.209, 0.537, 5.427], [8.827, 8.846, 5.88], [3.357, 2.371, 12.234], [9.562, 1.49, 9.842], [0.707, 1.694, 6.501], [6.186, 9.282, 5.859], [2.077, 8.446, 6.622], [9.853, 7.606, 6.19], [4.667, 9.713, 6.247], [1.338, 8.712, 13.752], [2.395, 8.296, 12.508], [7.523, 4.459, 12.073], [6.851, 4.521, 9.439], [0.854, 7.152, 8.819], [8.842, 4.555, 12.999], [7.365, 2.613, 7.494], [4.937, 4.569, 11.448], [4.688, 10.034, 7.836], [5.343, 8.728, 11.81], [9.609, 6.853, 11.322], [1.345, 8.035, 10.138], [1.628, 10.286, 13.818], [10.065, 7.369, 7.816], [2.804, 2.816, 5.216], [7.881, 3.848, 8.412], [3.823, 7.208, 10.494], [6.698, 0.955, 11.098], [1.689, 9.894, 7.226], [1.978, 3.761, 7.493], [10.135, 4.407, 11.943], [6.429, 6.539, 10.983], [3.549, 8.567, 5.946], [7.71, 10.076, 7.883], [2.389, 7.321, 11.227], [0.208, 5.65, 11.082], [2.926, 2.761, 8.362], [8.186, 3.61, 5.197], [1.425, 3.113, 6.107], [5.994, 8.254, 9.184], [6.413, 9.172, 12.968], [8.928, 6.094, 13.674], [5.389, 7.683, 10.583], [6.667, 0.249, 12.576], [5.881, 0.17, 9.942], [9.116, 7.454, 12.753], [9.304, 6.249, 5.454], [7.235, 2.443, 5.872], [7.643, 9.903, 6.272], [7.726, 0.898, 5.581], [9.058, 2.964, 9.271], [1.696, 5.94, 11.714], [0.268, 4.088, 5.537], [0.856, 7.983, 5.638], [8.332, 4.874, 23.75], [9.475, 8.326, 20.111], [1.788, 3.121, 23.374], [9.362, 3.205, 18.105], [8.33, 1.374, 23.746], [0.316, 10.122, 21.989], [9.702, 8.371, 22.276], [4.174, 1.338, 20.09], [6.649, 10.079, 18.127], [0.314, 3.123, 21.987], [5.518, 8.397, 18.65], [1.665, 8.374, 19.951], [9.448, 4.917, 20.122], [3.039, 10.129, 21.791], [4.198, 8.389, 20.191], [1.788, 10.122, 23.377], [1.788, 6.62, 23.37], [7.039, 6.621, 23.378], [4.159, 3.155, 18.214], [2.772, 3.111, 19.643], [4.454, 8.374, 22.273], [2.775, 10.146, 19.649], [3.082, 8.374, 23.743], [8.078, 10.185, 19.652], [8.044, 6.628, 19.619], [6.964, 8.38, 20.034], [7.035, 3.121, 23.375], [1.679, 1.364, 19.718], [8.031, 3.118, 19.629], [0.232, 4.85, 18.565], [0.64, 1.373, 23.803], [6.935, 4.898, 19.801], [3.083, 4.871, 23.741], [9.702, 1.372, 22.275], [0.229, 1.371, 18.132], [5.891, 8.375, 23.803], [5.564, 3.121, 21.985], [4.154, 10.028, 18.163], [9.434, 1.386, 20.045], [1.447, 10.007, 17.991], [5.418, 1.384, 18.366], [3.041, 6.623, 21.787], [6.635, 6.74, 18.1], [5.567, 6.623, 21.988], [4.45, 1.371, 22.275], [0.641, 4.874, 23.8], [9.416, 6.622, 18.016], [8.29, 10.122, 21.792], [7.038, 10.122, 23.375], [9.7, 4.872, 22.276], [8.333, 8.372, 23.748], [5.43, 4.92, 18.332], [0.642, 8.369, 23.801], [2.804, 6.624, 19.692], [0.235, 8.407, 18.535], [9.43, 10.061, 18.145], [1.387, 3.248, 18.068], [0.038, 1.482, 16.187], [6.661, 3.136, 18.004], [8.289, 6.622, 21.792], [0.317, 6.621, 21.981], [5.89, 4.872, 23.8], [6.911, 1.4, 19.83], [1.657, 4.884, 19.99], [4.453, 4.872, 22.271], [5.888, 1.371, 23.801], [3.036, 3.117, 21.788], [3.081, 1.373, 23.751], [4.203, 4.947, 20.066], [8.286, 3.125, 21.791], [1.385, 6.59, 18.079], [5.569, 10.123, 21.982], [5.683, 7.023, 15.307], [0.211, 1.483, 10.946], [1.642, 7.85, 15.081], [7.988, 1.936, 15.93], [0.807, 2.25, 13.801], [5.063, 5.246, 16.244], [5.3, 1.313, 16.299], [3.069, 6.416, 16.069], [3.638, 10.078, 15.655], [10.252, 6.921, 15.94], [7.79, 8.337, 12.708], [4.856, 3.25, 15.677], [8.986, 3.44, 14.096], [2.388, 0.251, 11.127]]}, "structure_after_r2SCAN": {"cell_angstrom": [10.5, 10.5, 29.0], "elements": "O O O Si O O Si Si O O O O O O Si O O Si Si O O O Si O O Si Si Si Si O O O Si Si O O O O O O O O O Si O Si O O O O O O Si Si Si O Si O Si O Si O O Si O Si Si O O O O O O O Hf O O O Hf O O O Hf O O O O Hf Hf Hf O Hf Hf Hf O Hf Hf O Hf O Hf Hf O O O Hf Hf O O O O O Hf O O O Hf O O O Hf Hf O Hf O Hf Hf O O O O O O O O O Hf O O O O O O O Ag O O Ba Ba O O Ag Ba Ag O Ag O Ba", "tags": "00101011101100111000011000001111010101111000110011001100011111110000110021212221121112122211212111211121221221111212221222212111111222112222121211111111111111", "positions_angstrom": [[1.993, 1.491, 8.791], [4.124, 2.274, 7.394], [10.428, 8.351, 13.516], [9.264, 4.665, 5.87], [8.22, 0.932, 10.456], [5.684, 2.677, 5.363], [6.162, 9.813, 8.646], [4.411, 3.148, 11.167], [5.903, 2.445, 11.002], [8.797, 4.752, 7.425], [4.637, 7.309, 18.003], [0.511, 5.713, 9.51], [2.145, 7.383, 7.855], [10.11, 0.345, 8.547], [6.493, 5.002, 10.959], [6.018, 9.365, 14.46], [3.602, 3.242, 9.723], [0.971, 0.713, 7.784], [4.201, 2.12, 5.789], [4.209, 0.537, 5.427], [8.827, 8.846, 5.88], [3.481, 2.434, 12.224], [9.592, 1.523, 9.812], [0.707, 1.694, 6.501], [6.186, 9.282, 5.859], [2.077, 8.446, 6.622], [9.853, 7.606, 6.19], [4.667, 9.713, 6.247], [1.477, 8.93, 13.74], [2.436, 8.426, 12.458], [7.563, 4.455, 12.018], [6.878, 4.608, 9.4], [0.854, 7.152, 8.819], [8.842, 4.629, 12.993], [7.365, 2.613, 7.494], [4.962, 4.662, 11.377], [4.688, 10.034, 7.836], [5.476, 8.819, 11.874], [9.73, 7.025, 11.357], [1.391, 8.071, 10.098], [1.614, 10.515, 13.601], [10.065, 7.369, 7.816], [2.804, 2.816, 5.216], [7.881, 3.848, 8.412], [3.907, 7.327, 10.533], [6.73, 1.065, 11.001], [1.689, 9.894, 7.226], [1.978, 3.761, 7.493], [10.163, 4.538, 11.955], [6.513, 6.604, 11.039], [3.549, 8.567, 5.946], [7.71, 10.076, 7.883], [2.448, 7.418, 11.212], [0.26, 5.767, 11.119], [2.926, 2.761, 8.362], [8.186, 3.61, 5.197], [1.425, 3.113, 6.107], [6.056, 8.306, 9.235], [6.554, 9.39, 12.974], [8.861, 6.181, 13.612], [5.48, 7.763, 10.66], [6.731, 0.442, 12.494], [5.855, 0.249, 9.906], [9.194, 7.566, 12.802], [9.304, 6.249, 5.454], [7.235, 2.443, 5.872], [7.643, 9.903, 6.272], [7.726, 0.898, 5.581], [9.064, 2.996, 9.255], [1.773, 6.029, 11.708], [0.268, 4.088, 5.537], [0.856, 7.983, 5.638], [8.843, 5.391, 23.562], [9.974, 8.868, 19.912], [2.299, 3.639, 23.186], [9.906, 3.673, 17.944], [8.841, 1.892, 23.558], [0.828, 10.64, 21.801], [10.214, 8.889, 22.088], [4.679, 1.847, 19.915], [7.19, 10.584, 17.905], [0.826, 3.641, 21.799], [6.024, 8.899, 18.432], [2.166, 8.887, 19.776], [9.942, 5.416, 19.943], [3.55, 10.646, 21.603], [4.706, 8.898, 19.992], [2.3, 10.64, 23.189], [2.3, 7.138, 23.182], [7.55, 7.139, 23.19], [4.672, 3.634, 18.04], [3.292, 3.635, 19.471], [4.966, 8.891, 22.085], [3.293, 10.647, 19.487], [3.594, 8.892, 23.555], [8.593, 10.675, 19.469], [8.521, 7.122, 19.452], [7.455, 8.889, 19.828], [7.546, 3.639, 23.187], [2.196, 1.879, 19.527], [8.538, 3.606, 19.438], [0.742, 5.36, 18.408], [1.151, 1.89, 23.615], [7.437, 5.378, 19.602], [3.594, 5.389, 23.553], [10.214, 1.89, 22.087], [0.75, 1.931, 17.999], [6.403, 8.893, 23.615], [6.076, 3.638, 21.797], [4.665, 10.534, 17.998], [9.948, 1.88, 19.864], [1.981, 10.505, 17.812], [5.906, 1.886, 18.199], [3.552, 7.141, 21.599], [7.138, 7.226, 17.908], [6.078, 7.141, 21.8], [4.961, 1.889, 22.087], [1.153, 5.392, 23.612], [9.905, 7.112, 17.899], [8.802, 10.64, 21.604], [7.549, 10.64, 23.187], [10.212, 5.39, 22.088], [8.844, 8.89, 23.56], [5.938, 5.382, 18.138], [1.153, 8.887, 23.613], [3.321, 7.141, 19.508], [0.758, 8.922, 18.355], [9.933, 10.598, 17.926], [1.923, 3.78, 17.886], [0.67, 1.91, 16.028], [7.18, 3.591, 17.805], [8.8, 7.14, 21.604], [0.828, 7.139, 21.793], [6.402, 5.39, 23.612], [7.418, 1.883, 19.65], [2.163, 5.402, 19.821], [4.965, 5.389, 22.083], [6.4, 1.889, 23.613], [3.547, 3.635, 21.6], [3.592, 1.891, 23.563], [4.707, 5.452, 19.864], [8.798, 3.643, 21.603], [1.878, 7.109, 17.924], [6.08, 10.641, 21.794], [5.974, 7.44, 15.258], [0.241, 1.563, 10.902], [1.975, 8.284, 15.11], [8.411, 1.773, 15.885], [1.029, 2.596, 13.673], [5.466, 5.624, 16.096], [5.731, 1.708, 16.131], [3.412, 6.744, 15.968], [3.714, 10.714, 15.631], [10.465, 7.35, 15.831], [7.959, 8.578, 12.73], [5.409, 3.643, 15.413], [9.048, 3.5, 14.057], [2.453, 0.329, 11.122]]}, "run_times": ["melt and quench of 2 cells with the learned potential PET-MAD, 64 runs (158 atoms): 1,926 to 5,491 s each on 4 vCPUs (AMD EPYC, Intel Xeon).", "r²SCAN relaxation, 122 runs (158 atoms): 113 to 1,238 s each on 16 vCPUs (AMD EPYC, Intel Xeon).", "HSE06 single point, 3 runs (158 atoms): 436 to 869 s each on 16 vCPUs (AMD EPYC, Intel Xeon)."]}